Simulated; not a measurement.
{"formula": "Ba3Sc2NbO9", "space_group": "P-3m1", "property": "plasma frequency and Fermi velocity", "method": {"name": "r²SCAN", "program": "The DFT code and BoltzTraP2 26.3.1", "known_error": "In our tests on 28 metals, its plasma frequencies missed the measured ones by 13% in the median and were mostly too high, most of all in the magnets Fe and FeSn, at 1.7 and 2.6 times the measured."}, "notes": ["BoltzTraP2 interpolated the bands from 306 irreducible k-points. The sums over the Fermi surface are at 300 K, without spin–orbit coupling. The plasma frequency is Drude's, unscreened. All electrons are taken to have one mean free path λ, which isn't calculated. Correlations that make electrons heavier are left out.", "These are the figures of the magnetic order that is given, and can change much with that order.", "The remaining notes are on the crystal's structure and ground state.", "r²SCAN can give a metal moments that are too large, or that the real one lacks, and can choose the wrong order."], "caution": "The crystal's structure or ground state is in some doubt; see the notes after the results.", "structure": {"cell": {"a": 5.844, "c": 7.2}, "sites": [["Ba", "1a", 0, 0, 0], ["Ba", "2d", "1/3", "2/3", 0.33], ["Sc", "2d", "1/3", "2/3", 0.8316], ["Nb", "1b", 0, 0, 0.5], ["O", "3e", 0.5, 0, 0], ["O", "6i", 0.1614, 0.8386, 0.6594]], "relaxed_in": "r²SCAN", "starting_structure": "a calculated one from the Alexandria database"}, "values": {"plasma_frequency_eV": 1.28, "rms_fermi_velocity_1e5_m_per_s": 1.76, "resistivity_times_mean_free_path_1e-16_ohm_m2": 55.8, "lowest_plasma_frequency_eV": 0.67, "highest_plasma_frequency_eV": 1.49, "resistivity_times_mean_free_path_along_best_axis_1e-16_ohm_m2": 41.2, "resistivity_times_mean_free_path_along_worst_axis_1e-16_ohm_m2": 191, "spin_polarisation_of_current_percent": -100}, "ground_state": {"method": "r²SCAN", "program": "dft", "energy_above_hull_meV_per_atom": 32, "magnetic_order": "ferromagnetic", "kind_of_order_is_decided_in_this_method": false}, "notes_on_the_results": {"notes": ["The plasma frequency is 1.49 eV in the ab plane and 0.67 along c, with a root mean square of 1.28.", "The resistivity times λ is 41.2 × 10⁻¹⁶ Ω m² in the ab plane and 191 along c, with a harmonic mean of 55.8.", "The mean plasma frequency is 0.02 eV for the majority spin and 1.28 eV for the minority spin, which add in squares. In these sums the two spins have 0.00 and 0.29 states per eV and atom. With one relaxation time, the current's spin polarisation is 100%, in favour of the minority spin.", "The remaining notes are on the crystal's structure and ground state.", "The magnetic order is undecided, since the lowest states are too close to rank with confidence.", "The ground state's Fermi level lies about 0.2 eV below a gap of about 3.3 eV, with 1 hole between them for every 15 atoms. The crystal's carriers and moments are those of holes in its anions' p bands. A functional without exact exchange spreads such holes too far, and so can a hybrid on the same symmetric structure. A real crystal would probably trap them, on single anions or in bonds between two, and not be a magnetic metal."]}, "run_times": {"this_property": ["r²SCAN single point with band energies, 5 runs (15 atoms, 486 k-points, spin-polarised): from 10 s (bands at 55 k-points) to 32 s (bands at 320 k-points) on 16 vCPUs (AMD EPYC), summing to 2.0 min.", "BoltzTraP2, band interpolation and Boltzmann transport, 3 runs (15 atoms, 16 bands): from 4 s (55 irreducible k-points) to 5 s (306 irreducible k-points) on 4 vCPUs (AMD EPYC), summing to 13 s.", "Together these used 33 vCPU-minutes."]}}